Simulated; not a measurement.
{"formula": "ScAsS", "space_group": "Pnma", "property": "effective masses", "method": {"name": "r²SCAN without spin–orbit coupling or phonons, as the bare bands' conductivity masses, averaged over each edge's carriers at 300 K", "program": "The DFT code and BoltzTraP2 26.3.1"}, "notes": ["A carrier's mass is the harmonic mean over directions.", "The distance to the next band is the least at one k-point, among the states within 0.1 eV of the edge.", "Spin–orbit coupling splits a degenerate valence top, and can make the holes' density-of-states mass lighter.", "Coordinates of k are in the reciprocal axes of the conventional cell."], "caution": "Some of these results are doubtful; see the notes after them.", "values": {"electron_mass_mₑ": 0.35, "electron_masses_by_direction_mₑ": {"along c": 0.25, "along b": 0.43, "along a": 0.44}, "electron_density_of_states_mass_mₑ": 0.35, "effective_density_of_conduction_states_at_300_K_per_cm3": 5.2e+18, "conduction_bottom_at": "Γ", "distance_to_the_next_conduction_band_eV": 0.83, "hole_mass_mₑ": 0.45, "hole_masses_by_direction_mₑ": {"along a": 0.35, "along c": 0.51, "along b": 0.55}, "hole_density_of_states_mass_mₑ": 0.9, "effective_density_of_valence_states_at_300_K_per_cm3": 2.1e+19, "valence_top_at": "zone-boundary point k = (0.5, 0, 0.5)", "distance_to_the_next_valence_band_eV": 0.0}, "structure": {"cell": {"a": 6.618, "b": 3.506, "c": 10.214}, "sites": [["Sc", "4c", 0.2409, 0.25, 0.1898], ["As", "4c", 0.38, 0.25, 0.468], ["S", "4c", 0.4657, 0.25, 0.8218]], "relaxed_in": "r²SCAN", "starting_structure": "a calculated one from the Alexandria database"}, "ground_state": {"method": "r²SCAN", "program": "dft", "energy_above_hull_meV_per_atom": 111, "magnetic_order": "none"}, "notes_on_the_results": {"notes": ["Two bands meet at the valence top, to within 5 meV.", "The gap of these bands, 0.19 eV, is well under HSE06's with spin–orbit coupling, 0.46, so a light band's mass is probably too light.", "The remaining notes are on the crystal's structure and ground state.", "In r²SCAN, a gap as narrow as this crystal's is often half the real one, or less."], "on_the_method": {"known_error": "These bands' gap is far from HSE06's, which our tests don't cover, and a light band's mass can then be off by a factor of two or more."}}, "run_times": {"this_property": ["r²SCAN single point with band energies (12 atoms, 135 k-points, bands at 50 k-points): 15 s on 4 vCPUs (AMD EPYC).", "r²SCAN single point with band energies, 5 runs (12 atoms, 135 k-points): from 12 s (bands at 123 k-points) to 22 s (bands at 320 k-points) on 16 vCPUs (AMD EPYC), summing to 72 s.", "BoltzTraP2, band interpolation and Boltzmann transport (12 atoms, 3 bands, 643 irreducible k-points): 18 s on 4 vCPUs (AMD EPYC).", "Together these used 21 vCPU-minutes."]}}